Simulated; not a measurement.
{"material": "amorphous Ba₀.₉Lu₀.₁O₁.₀₅ on 4H-SiC", "family": "amorphous insulators on GaN and silicon carbide", "design": {"channel": "4H-SiC", "host": "Ba", "guest": "Lu", "share": 0.1, "nitrogen": 0}, "what": "one periodic stack of amorphous Ba₀.₉Lu₀.₁O₁.₀₅ and 4H-SiC(0001), with two interfaces", "formula": "Ba37Lu4C120H24O55Si120", "method": "Quenched from the melt with the learned potential PET-MAD, and partly relaxed in r²SCAN with the channel's inner planes held. The barriers use this stack's line-up, HSE06 edges for the channel, and dielectric-dependent PBE0 edges for the vibrating glass. The channel is two mirrored halves, whose backs are capped with hydrogen and face each other across a gap.", "check_against_measurements": {"summary": "Barriers for holes were compared with 18 photoemission values from three groups, mostly of simple oxides on GaN. A change of insulator within one group's values was 0.63 eV off, against 1.03 eV for predicting no change, but among the metal oxides alone it was hardly better than predicting no change. Barriers for electrons failed the same check (1.6 eV off, no better than no change), and oxynitrides, the interface's own dipole and the other properties are unchecked.", "properties": {"barrier for holes": {"bar": "missed, with an error in a change of 0.63 eV, where 0.5 was allowed and predicting no change gives 1.03", "least_change_taken_as_resolved": "0.65 eV"}}, "failed": {"barrier for electrons": "an error in a change of 1.63 eV, against a bar of 0.50 and 1.60 for predicting no change"}}, "known_limit": "Against 12 measured cases on GaN and SiC, ten of this method's conduction edges were within about 0.8 eV, as often high as low. MgO's was about 3 eV too low, and that of an oxide of Al and Ti 1.5 eV too high. So a change in the barrier for electrons between insulators was no better than predicting none.", "caveats": ["By our own rule, a cell is partly crystallised if its cations' strongest Bragg peak is over half a perfect crystal's. Glassy ones have 0.15 to 0.4 of it, and some lie between.", "The hybrid's gaps of these glasses can miss those of real films by about 2 eV either way. Silica's is 9.9 eV against a measured 8.9 (Afanas'ev and Stesmans, 2000), and MgO's barriers on GaN are 2.3 eV for holes and 0.1 for electrons, against a measured 1.2 and 2.8 (Supardan and colleagues, 2019)."], "quench_ps": 13.8, "partly_crystallised": false, "strongest_bragg_peak_of_the_cations": 0.457, "barriers_ev": {"electrons": 0.1, "holes": 0.451}, "r2scan_gap_at_one_k_point_ev": 1.07, "largest_force_left_ev_angstrom": 0.199, "structure_from_learned_potential": {"lattice_angstrom": [[9.228, 5.328, 0.0], [-9.228, 5.328, 0.0], [0.0, 0.0, 53.092]], "sites_fractional": [["Si", 0.0023, 0.5025, 0.518], ["Si", 0.1741, 0.8345, 0.5181], ["Si", 0.0024, 0.0016, 0.5185], ["Si", 0.1654, 0.333, 0.5176], ["Si", 0.3376, 0.6685, 0.5172], ["Si", 0.331, 0.1707, 0.5179], ["Si", 0.4988, 0.5002, 0.507], ["Si", 0.6684, 0.8339, 0.5171], ["Si", 0.5023, 0.0022, 0.5089], ["Si", 0.6649, 0.3347, 0.5176], ["Si", 0.8339, 0.6642, 0.5178], ["Si", 0.8331, 0.1653, 0.5184], ["C", 0.1705, 0.6678, 0.5051], ["C", 0.3351, 0.0052, 0.5048], ["C", 0.1666, 0.1675, 0.5049], ["C", 0.3311, 0.5, 0.5039], ["C", 0.5022, 0.8345, 0.5041], ["C", 0.4984, 0.3319, 0.5042], ["C", 0.6683, 0.6676, 0.504], ["C", 0.8347, 0.9999, 0.5054], ["C", 0.6694, 0.1702, 0.5045], ["C", 0.833, 0.4988, 0.5051], ["C", 0.0029, 0.8333, 0.5063], ["C", 0.9993, 0.3333, 0.5056], ["Si", 0.1665, 0.6666, 0.4694], ["Si", 0.3322, 0.0006, 0.4684], ["Si", 0.1658, 0.1664, 0.4693], ["Si", 0.3311, 0.4995, 0.468], ["Si", 0.5003, 0.8332, 0.4681], ["Si", 0.4996, 0.332, 0.468], ["Si", 0.6686, 0.668, 0.468], ["Si", 0.8344, 0.0006, 0.4696], ["Si", 0.6687, 0.1683, 0.4684], ["Si", 0.834, 0.5001, 0.4694], ["Si", 0.0005, 0.833, 0.4699], ["Si", 0.9996, 0.3328, 0.4697], ["C", 0.1667, 0.5, 0.457], ["C", 0.3333, 0.8333, 0.457], ["C", 0.1667, 1.0, 0.457], ["C", 0.3333, 0.3333, 0.457], ["C", 0.5, 0.6667, 0.457], ["C", 0.5, 0.1667, 0.457], ["C", 0.6667, 0.5, 0.457], ["C", 0.8333, 0.8333, 0.457], ["C", 0.6667, 1.0, 0.457], ["C", 0.8333, 0.3333, 0.457], ["C", 0.0, 0.6667, 0.457], ["C", 0.0, 0.1667, 0.457], ["Si", 0.1667, 0.5, 0.4213], ["Si", 0.3333, 0.8333, 0.4213], ["Si", 0.1667, 1.0, 0.4213], ["Si", 0.3333, 0.3333, 0.4213], ["Si", 0.5, 0.6667, 0.4213], ["Si", 0.5, 0.1667, 0.4213], ["Si", 0.6667, 0.5, 0.4213], ["Si", 0.8333, 0.8333, 0.4213], ["Si", 0.6667, 1.0, 0.4213], ["Si", 0.8333, 0.3333, 0.4213], ["Si", 0.0, 0.6667, 0.4213], ["Si", 0.0, 0.1667, 0.4213], ["C", 0.1667, 0.6667, 0.4094], ["C", 0.3333, 0.0, 0.4094], ["C", 0.1667, 0.1667, 0.4094], ["C", 0.3333, 0.5, 0.4094], ["C", 0.5, 0.8333, 0.4094], ["C", 0.5, 0.3333, 0.4094], ["C", 0.6667, 0.6667, 0.4094], ["C", 0.8333, 0.0, 0.4094], ["C", 0.6667, 0.1667, 0.4094], ["C", 0.8333, 0.5, 0.4094], ["C", 0.0, 0.8333, 0.4094], ["C", 0.0, 0.3333, 0.4094], ["Si", 0.1667, 0.6667, 0.3739], ["Si", 0.3333, 0.0, 0.3739], ["Si", 0.1667, 0.1667, 0.3739], ["Si", 0.3333, 0.5, 0.3739], ["Si", 0.5, 0.8333, 0.3739], ["Si", 0.5, 0.3333, 0.3739], ["Si", 0.6667, 0.6667, 0.3739], ["Si", 0.8333, 0.0, 0.3739], ["Si", 0.6667, 0.1667, 0.3739], ["Si", 0.8333, 0.5, 0.3739], ["Si", 0.0, 0.8333, 0.3739], ["Si", 0.0, 0.3333, 0.3739], ["C", 1.0, 0.5, 0.3621], ["C", 0.1667, 0.8333, 0.3621], ["C", 0.0, 0.0, 0.3621], ["C", 0.1667, 0.3333, 0.3621], ["C", 0.3333, 0.6667, 0.3621], ["C", 0.3333, 0.1667, 0.3621], ["C", 0.5, 0.5, 0.3621], ["C", 0.6667, 0.8333, 0.3621], ["C", 0.5, 1.0, 0.3621], ["C", 0.6667, 0.3333, 0.3621], ["C", 0.8333, 0.6667, 0.3621], ["C", 0.8333, 0.1667, 0.3621], ["Si", 1.0, 0.5, 0.3265], ["Si", 0.1667, 0.8333, 0.3265], ["Si", 0.0, 0.0, 0.3265], ["Si", 0.1667, 0.3333, 0.3265], ["Si", 0.3333, 0.6667, 0.3265], ["Si", 0.3333, 0.1667, 0.3265], ["Si", 0.5, 0.5, 0.3265], ["Si", 0.6667, 0.8333, 0.3265], ["Si", 0.5, 1.0, 0.3265], ["Si", 0.6667, 0.3333, 0.3265], ["Si", 0.8333, 0.6667, 0.3265], ["Si", 0.8333, 0.1667, 0.3265], ["C", 0.1667, 0.6667, 0.3146], ["C", 0.3333, 0.0, 0.3146], ["C", 0.1667, 0.1667, 0.3146], ["C", 0.3333, 0.5, 0.3146], ["C", 0.5, 0.8333, 0.3146], ["C", 0.5, 0.3333, 0.3146], ["C", 0.6667, 0.6667, 0.3146], ["C", 0.8333, 0.0, 0.3146], ["C", 0.6667, 0.1667, 0.3146], ["C", 0.8333, 0.5, 0.3146], ["C", 0.0, 0.8333, 0.3146], ["C", 0.0, 0.3333, 0.3146], ["H", 0.1667, 0.6667, 0.2944], ["H", 0.3333, 0.0, 0.2944], ["H", 0.1667, 0.1667, 0.2944], ["H", 0.3333, 0.5, 0.2944], ["H", 0.5, 0.8333, 0.2944], ["H", 0.5, 0.3333, 0.2944], ["H", 0.6667, 0.6667, 0.2944], ["H", 0.8333, 0.0, 0.2944], ["H", 0.6667, 0.1667, 0.2944], ["H", 0.8333, 0.5, 0.2944], ["H", 0.0, 0.8333, 0.2944], ["H", 0.0, 0.3333, 0.2944], ["Si", 0.9931, 0.4915, 0.9987], ["Si", 0.1683, 0.8368, 0.9976], ["Si", 0.0027, 0.0007, 0.9978], ["Si", 0.1718, 0.3332, 0.9992], ["Si", 0.3298, 0.6651, 0.9976], ["Si", 0.3368, 0.1678, 0.0], ["Si", 0.4991, 0.5079, 0.9984], ["Si", 0.6643, 0.8349, 0.9979], ["Si", 0.5012, 0.0039, 0.9975], ["Si", 0.6681, 0.338, 0.0087], ["Si", 0.8326, 0.6659, 0.998], ["Si", 0.8354, 0.1667, 0.0093], ["C", 0.1615, 0.6635, 0.01], ["C", 0.336, 0.0008, 0.0114], ["C", 0.1678, 0.1659, 0.0115], ["C", 0.3327, 0.5015, 0.0116], ["C", 0.4982, 0.8351, 0.0103], ["C", 0.5016, 0.3391, 0.0122], ["C", 0.6679, 0.67, 0.0108], ["C", 0.8333, 0.9985, 0.0116], ["C", 0.6673, 0.1684, 0.0124], ["C", 0.8359, 0.5027, 0.0126], ["C", 0.9994, 0.8334, 0.0105], ["C", 0.0035, 0.3334, 0.0124], ["Si", 0.1661, 0.6667, 0.0462], ["Si", 0.3328, 0.9986, 0.0468], ["Si", 0.1667, 0.1658, 0.0469], ["Si", 0.3338, 0.501, 0.0469], ["Si", 0.4984, 0.8326, 0.0463], ["Si", 0.4993, 0.335, 0.0482], ["Si", 0.6665, 0.6676, 0.0466], ["Si", 0.8336, 0.9982, 0.0479], ["Si", 0.6654, 0.1656, 0.049], ["Si", 0.8351, 0.5025, 0.0483], ["Si", 0.0003, 0.8338, 0.0464], ["Si", 0.0025, 0.3348, 0.0483], ["C", 0.1667, 0.5, 0.0592], ["C", 0.3333, 0.8333, 0.0592], ["C", 0.1667, 1.0, 0.0592], ["C", 0.3333, 0.3333, 0.0592], ["C", 0.5, 0.6667, 0.0592], ["C", 0.5, 0.1667, 0.0592], ["C", 0.6667, 0.5, 0.0592], ["C", 0.8333, 0.8333, 0.0592], ["C", 0.6667, 1.0, 0.0592], ["C", 0.8333, 0.3333, 0.0592], ["C", 0.0, 0.6667, 0.0592], ["C", 0.0, 0.1667, 0.0592], ["Si", 0.1667, 0.5, 0.0948], ["Si", 0.3333, 0.8333, 0.0948], ["Si", 0.1667, 1.0, 0.0948], ["Si", 0.3333, 0.3333, 0.0948], ["Si", 0.5, 0.6667, 0.0948], ["Si", 0.5, 0.1667, 0.0948], ["Si", 0.6667, 0.5, 0.0948], ["Si", 0.8333, 0.8333, 0.0948], ["Si", 0.6667, 1.0, 0.0948], ["Si", 0.8333, 0.3333, 0.0948], ["Si", 0.0, 0.6667, 0.0948], ["Si", 0.0, 0.1667, 0.0948], ["C", 0.1667, 0.6667, 0.1067], ["C", 0.3333, 0.0, 0.1067], ["C", 0.1667, 0.1667, 0.1067], ["C", 0.3333, 0.5, 0.1067], ["C", 0.5, 0.8333, 0.1067], ["C", 0.5, 0.3333, 0.1067], ["C", 0.6667, 0.6667, 0.1067], ["C", 0.8333, 0.0, 0.1067], ["C", 0.6667, 0.1667, 0.1067], ["C", 0.8333, 0.5, 0.1067], ["C", 0.0, 0.8333, 0.1067], ["C", 0.0, 0.3333, 0.1067], ["Si", 0.1667, 0.6667, 0.1423], ["Si", 0.3333, 0.0, 0.1423], ["Si", 0.1667, 0.1667, 0.1423], ["Si", 0.3333, 0.5, 0.1423], ["Si", 0.5, 0.8333, 0.1423], ["Si", 0.5, 0.3333, 0.1423], ["Si", 0.6667, 0.6667, 0.1423], ["Si", 0.8333, 0.0, 0.1423], ["Si", 0.6667, 0.1667, 0.1423], ["Si", 0.8333, 0.5, 0.1423], ["Si", 0.0, 0.8333, 0.1423], ["Si", 0.0, 0.3333, 0.1423], ["C", 1.0, 0.5, 0.154], ["C", 0.1667, 0.8333, 0.154], ["C", 0.0, 0.0, 0.154], ["C", 0.1667, 0.3333, 0.154], ["C", 0.3333, 0.6667, 0.154], ["C", 0.3333, 0.1667, 0.154], ["C", 0.5, 0.5, 0.154], ["C", 0.6667, 0.8333, 0.154], ["C", 0.5, 1.0, 0.154], ["C", 0.6667, 0.3333, 0.154], ["C", 0.8333, 0.6667, 0.154], ["C", 0.8333, 0.1667, 0.154], ["Si", 1.0, 0.5, 0.1897], ["Si", 0.1667, 0.8333, 0.1897], ["Si", 0.0, 0.0, 0.1897], ["Si", 0.1667, 0.3333, 0.1897], ["Si", 0.3333, 0.6667, 0.1897], ["Si", 0.3333, 0.1667, 0.1897], ["Si", 0.5, 0.5, 0.1897], ["Si", 0.6667, 0.8333, 0.1897], ["Si", 0.5, 1.0, 0.1897], ["Si", 0.6667, 0.3333, 0.1897], ["Si", 0.8333, 0.6667, 0.1897], ["Si", 0.8333, 0.1667, 0.1897], ["C", 0.1667, 0.6667, 0.2016], ["C", 0.3333, 0.0, 0.2016], ["C", 0.1667, 0.1667, 0.2016], ["C", 0.3333, 0.5, 0.2016], ["C", 0.5, 0.8333, 0.2016], ["C", 0.5, 0.3333, 0.2016], ["C", 0.6667, 0.6667, 0.2016], ["C", 0.8333, 0.0, 0.2016], ["C", 0.6667, 0.1667, 0.2016], ["C", 0.8333, 0.5, 0.2016], ["C", 0.0, 0.8333, 0.2016], ["C", 0.0, 0.3333, 0.2016], ["H", 0.1667, 0.6667, 0.2217], ["H", 0.3333, 0.0, 0.2217], ["H", 0.1667, 0.1667, 0.2217], ["H", 0.3333, 0.5, 0.2217], ["H", 0.5, 0.8333, 0.2217], ["H", 0.5, 0.3333, 0.2217], ["H", 0.6667, 0.6667, 0.2217], ["H", 0.8333, 0.0, 0.2217], ["H", 0.6667, 0.1667, 0.2217], ["H", 0.8333, 0.5, 0.2217], ["H", 0.0, 0.8333, 0.2217], ["H", 0.0, 0.3333, 0.2217], ["Ba", 0.8401, 0.281, 0.7594], ["O", 0.1755, 0.8485, 0.9673], ["Ba", 0.3306, 0.8825, 0.7041], ["O", 0.0981, 0.2668, 0.916], ["O", 0.007, 0.512, 0.5484], ["O", 0.0477, 0.1933, 0.8558], ["Ba", 0.5898, 0.7726, 0.8267], ["O", 0.5703, 0.8977, 0.7185], ["O", 0.2956, 0.8142, 0.7631], ["O", 0.2234, 0.0368, 0.721], ["O", 0.8795, 0.776, 0.7215], ["O", 0.6698, 0.5119, 0.6689], ["O", 0.7032, 0.7024, 0.7976], ["O", 0.9573, 0.4492, 0.9693], ["O", 0.5299, 0.3406, 0.7965], ["Ba", 0.566, 0.5594, 0.568], ["Ba", 0.8354, 0.7354, 0.6405], ["O", 0.7558, 0.1279, 0.6151], ["O", 0.3768, 0.6388, 0.6641], ["O", 0.6397, 0.3223, 0.5474], ["Ba", 0.0052, 0.1797, 0.6368], ["O", 0.492, 0.5066, 0.9682], ["O", 1.0, 0.147, 0.7162], ["O", 0.9, 0.5314, 0.7775], ["O", 0.9302, 0.5659, 0.6133], ["Ba", 0.5381, 0.824, 0.7617], ["O", 0.2462, 0.2485, 0.6645], ["Ba", 0.2155, 0.081, 0.9338], ["O", 0.4346, 0.4687, 0.7262], ["O", 0.215, 0.3542, 0.6022], ["Ba", 0.1575, 0.5787, 0.7985], ["O", 0.4995, 0.072, 0.6686], ["Ba", 0.0581, 0.8331, 0.7625], ["O", 0.9774, 0.4544, 0.8356], ["O", 0.8252, 0.6378, 0.9682], ["O", 0.2073, 0.8506, 0.5479], ["Ba", 0.8667, 0.5452, 0.7007], ["Ba", 0.8933, 0.2027, 0.8215], ["Ba", 0.799, 0.9676, 0.5816], ["O", 0.8542, 0.9448, 0.67], ["O", 0.0624, 0.024, 0.6033], ["Ba", 0.7726, 0.5085, 0.8178], ["O", 0.0124, 0.0138, 0.5492], ["O", 0.206, 0.0772, 0.7844], ["O", 0.6573, 0.8135, 0.5468], ["O", 0.3112, 0.8422, 0.6108], ["O", 0.1632, 0.3304, 0.9689], ["O", 0.6805, 0.3215, 0.7283], ["Ba", 0.1793, 0.4704, 0.869], ["O", 0.6631, 0.0585, 0.7869], ["O", 0.8134, 0.1581, 0.5485], ["Ba", 0.648, 0.5238, 0.7595], ["O", 0.0122, 0.9314, 0.904], ["Ba", 0.4452, 0.0475, 0.5747], ["Ba", 0.4608, 0.2706, 0.6989], ["O", 0.3323, 0.1783, 0.5485], ["Ba", 0.5995, 0.6962, 0.6971], ["Ba", 0.0171, 0.7812, 0.5798], ["O", 0.0817, 0.3234, 0.7863], ["Ba", 0.8089, 0.7914, 0.9334], ["Ba", 0.5115, 0.8623, 0.9338], ["Ba", 0.1269, 0.6362, 0.646], ["Ba", 0.9025, 0.1808, 0.9495], ["Ba", 0.4481, 0.1068, 0.7712], ["O", 0.7759, 0.005, 0.9116], ["Ba", 0.532, 0.8786, 0.6358], ["O", 0.3534, 0.5689, 0.8305], ["O", 0.3035, 0.6112, 0.9142], ["Ba", 0.1953, 0.404, 0.6929], ["O", 0.5338, 0.0389, 0.968], ["O", 0.6758, 0.8522, 0.9678], ["Lu", 0.1812, 0.1922, 0.5748], ["O", 0.9629, 0.3947, 0.6731], ["O", 0.1783, 0.3426, 0.5479], ["O", 0.3633, 0.6667, 0.5467], ["Ba", 0.206, 0.5706, 0.5813], ["Ba", 0.6936, 0.3031, 0.6405], ["Ba", 0.19, 0.2379, 0.7506], ["Lu", 0.0162, 0.9591, 0.6993], ["Ba", 0.769, 0.1122, 0.6949], ["Ba", 0.1113, 0.6433, 0.9391], ["Ba", 0.2828, 0.2792, 0.8162], ["O", 0.3639, 0.1897, 0.9707], ["O", 0.8152, 0.6548, 0.548], ["O", 0.3238, 0.6574, 0.9671], ["Ba", 0.8157, 0.3496, 0.5799], ["Lu", 0.3093, 0.4492, 0.9375], ["O", 0.4201, 0.3538, 0.9214], ["Ba", 0.5957, 0.3619, 0.9485], ["O", 0.9937, 0.0053, 0.9675], ["O", 0.0821, 0.8202, 0.6734], ["Ba", 0.2741, 0.0436, 0.6383], ["O", 0.6356, 0.7047, 0.6081], ["Ba", 0.429, 0.4543, 0.6338], ["O", 0.4781, 0.2402, 0.6092], ["Lu", 0.9749, 0.0921, 0.8913]]}, "structure_after_r2scan": {"lattice_angstrom": [[9.228, 5.328, 0.0], [-9.228, 5.328, 0.0], [0.0, 0.0, 53.092]], "sites_fractional": [["Si", 0.0018, 0.5015, 0.5177], ["Si", 0.1727, 0.8321, 0.5181], ["Si", 0.0025, 0.0014, 0.519], ["Si", 0.168, 0.3322, 0.5184], ["Si", 0.3373, 0.6673, 0.5168], ["Si", 0.3291, 0.1689, 0.5175], ["Si", 0.4991, 0.4994, 0.5075], ["Si", 0.6686, 0.8342, 0.5166], ["Si", 0.5019, 0.0011, 0.5087], ["Si", 0.664, 0.3327, 0.5174], ["Si", 0.8315, 0.6621, 0.5178], ["Si", 0.8333, 0.165, 0.518], ["C", 0.1699, 0.6665, 0.5048], ["C", 0.3344, 0.0032, 0.5047], ["C", 0.1653, 0.1664, 0.5048], ["C", 0.3316, 0.499, 0.5038], ["C", 0.5019, 0.834, 0.5038], ["C", 0.4982, 0.3313, 0.5041], ["C", 0.6678, 0.6671, 0.5037], ["C", 0.8354, 0.9999, 0.5052], ["C", 0.6687, 0.1689, 0.5042], ["C", 0.8325, 0.4976, 0.505], ["C", 0.0018, 0.8321, 0.5065], ["C", 0.0011, 0.3331, 0.5058], ["Si", 0.1664, 0.6663, 0.4695], ["Si", 0.3321, 0.0002, 0.4685], ["Si", 0.1655, 0.1663, 0.4695], ["Si", 0.331, 0.499, 0.4681], ["Si", 0.5002, 0.8332, 0.4681], ["Si", 0.4995, 0.3322, 0.4681], ["Si", 0.6684, 0.6677, 0.4681], ["Si", 0.8347, 0.0005, 0.4697], ["Si", 0.6685, 0.168, 0.4683], ["Si", 0.8338, 0.4998, 0.4696], ["Si", 0.0003, 0.8327, 0.4702], ["Si", 0.0003, 0.3325, 0.47], ["C", 0.1667, 0.5, 0.457], ["C", 0.3333, 0.8333, 0.457], ["C", 0.1667, 1.0, 0.457], ["C", 0.3333, 0.3333, 0.457], ["C", 0.5, 0.6667, 0.457], ["C", 0.5, 0.1667, 0.457], ["C", 0.6667, 0.5, 0.457], ["C", 0.8333, 0.8333, 0.457], ["C", 0.6667, 1.0, 0.457], ["C", 0.8333, 0.3333, 0.457], ["C", 0.0, 0.6667, 0.457], ["C", 0.0, 0.1667, 0.457], ["Si", 0.1667, 0.5, 0.4213], ["Si", 0.3333, 0.8333, 0.4213], ["Si", 0.1667, 1.0, 0.4213], ["Si", 0.3333, 0.3333, 0.4213], ["Si", 0.5, 0.6667, 0.4213], ["Si", 0.5, 0.1667, 0.4213], ["Si", 0.6667, 0.5, 0.4213], ["Si", 0.8333, 0.8333, 0.4213], ["Si", 0.6667, 1.0, 0.4213], ["Si", 0.8333, 0.3333, 0.4213], ["Si", 0.0, 0.6667, 0.4213], ["Si", 0.0, 0.1667, 0.4213], ["C", 0.1667, 0.6667, 0.4094], ["C", 0.3333, 0.0, 0.4094], ["C", 0.1667, 0.1667, 0.4094], ["C", 0.3333, 0.5, 0.4094], ["C", 0.5, 0.8333, 0.4094], ["C", 0.5, 0.3333, 0.4094], ["C", 0.6667, 0.6667, 0.4094], ["C", 0.8333, 0.0, 0.4094], ["C", 0.6667, 0.1667, 0.4094], ["C", 0.8333, 0.5, 0.4094], ["C", 0.0, 0.8333, 0.4094], ["C", 0.0, 0.3333, 0.4094], ["Si", 0.1667, 0.6667, 0.3739], ["Si", 0.3333, 0.0, 0.3739], ["Si", 0.1667, 0.1667, 0.3739], ["Si", 0.3333, 0.5, 0.3739], ["Si", 0.5, 0.8333, 0.3739], ["Si", 0.5, 0.3333, 0.3739], ["Si", 0.6667, 0.6667, 0.3739], ["Si", 0.8333, 0.0, 0.3739], ["Si", 0.6667, 0.1667, 0.3739], ["Si", 0.8333, 0.5, 0.3739], ["Si", 0.0, 0.8333, 0.3739], ["Si", 0.0, 0.3333, 0.3739], ["C", 1.0, 0.5, 0.3621], ["C", 0.1667, 0.8333, 0.3621], ["C", 0.0, 0.0, 0.3621], ["C", 0.1667, 0.3333, 0.3621], ["C", 0.3333, 0.6667, 0.3621], ["C", 0.3333, 0.1667, 0.3621], ["C", 0.5, 0.5, 0.3621], ["C", 0.6667, 0.8333, 0.3621], ["C", 0.5, 1.0, 0.3621], ["C", 0.6667, 0.3333, 0.3621], ["C", 0.8333, 0.6667, 0.3621], ["C", 0.8333, 0.1667, 0.3621], ["Si", 1.0, 0.5, 0.3265], ["Si", 0.1667, 0.8333, 0.3265], ["Si", 0.0, 0.0, 0.3265], ["Si", 0.1667, 0.3333, 0.3265], ["Si", 0.3333, 0.6667, 0.3265], ["Si", 0.3333, 0.1667, 0.3265], ["Si", 0.5, 0.5, 0.3265], ["Si", 0.6667, 0.8333, 0.3265], ["Si", 0.5, 1.0, 0.3265], ["Si", 0.6667, 0.3333, 0.3265], ["Si", 0.8333, 0.6667, 0.3265], ["Si", 0.8333, 0.1667, 0.3265], ["C", 0.1667, 0.6667, 0.3146], ["C", 0.3333, 0.0, 0.3146], ["C", 0.1667, 0.1667, 0.3146], ["C", 0.3333, 0.5, 0.3146], ["C", 0.5, 0.8333, 0.3146], ["C", 0.5, 0.3333, 0.3146], ["C", 0.6667, 0.6667, 0.3146], ["C", 0.8333, 0.0, 0.3146], ["C", 0.6667, 0.1667, 0.3146], ["C", 0.8333, 0.5, 0.3146], ["C", 0.0, 0.8333, 0.3146], ["C", 0.0, 0.3333, 0.3146], ["H", 0.1667, 0.6667, 0.2944], ["H", 0.3333, 0.0, 0.2944], ["H", 0.1667, 0.1667, 0.2944], ["H", 0.3333, 0.5, 0.2944], ["H", 0.5, 0.8333, 0.2944], ["H", 0.5, 0.3333, 0.2944], ["H", 0.6667, 0.6667, 0.2944], ["H", 0.8333, 0.0, 0.2944], ["H", 0.6667, 0.1667, 0.2944], ["H", 0.8333, 0.5, 0.2944], ["H", 0.0, 0.8333, 0.2944], ["H", 0.0, 0.3333, 0.2944], ["Si", 0.9898, 0.4882, 0.999], ["Si", 0.1667, 0.834, 0.9976], ["Si", 0.002, 0.9985, 0.998], ["Si", 0.1697, 0.3321, 0.9992], ["Si", 0.3287, 0.6641, 0.9979], ["Si", 0.3333, 0.1658, 0.9999], ["Si", 0.498, 0.506, 0.9979], ["Si", 0.6634, 0.8341, 0.9982], ["Si", 0.4998, 0.0027, 0.9977], ["Si", 0.6675, 0.3363, 0.0085], ["Si", 0.8318, 0.6635, 0.9984], ["Si", 0.8347, 0.1662, 0.0089], ["C", 0.1601, 0.6617, 0.01], ["C", 0.3341, 0.9994, 0.0112], ["C", 0.1661, 0.1649, 0.0115], ["C", 0.3323, 0.5003, 0.0114], ["C", 0.4974, 0.8341, 0.0104], ["C", 0.5002, 0.3368, 0.0118], ["C", 0.6666, 0.6685, 0.0106], ["C", 0.833, 0.9981, 0.0115], ["C", 0.6661, 0.1666, 0.0127], ["C", 0.8342, 0.5009, 0.013], ["C", 0.9989, 0.8318, 0.0106], ["C", 0.0024, 0.332, 0.0127], ["Si", 0.1654, 0.666, 0.0461], ["Si", 0.3323, 0.9982, 0.0466], ["Si", 0.1664, 0.1655, 0.0468], ["Si", 0.3338, 0.5006, 0.0467], ["Si", 0.4981, 0.8324, 0.0463], ["Si", 0.4994, 0.3348, 0.0479], ["Si", 0.666, 0.6672, 0.0464], ["Si", 0.8338, 0.9985, 0.0478], ["Si", 0.6652, 0.1654, 0.0491], ["Si", 0.8346, 0.502, 0.0483], ["Si", 0.0003, 0.8335, 0.0463], ["Si", 0.0024, 0.3343, 0.0483], ["C", 0.1667, 0.5, 0.0592], ["C", 0.3333, 0.8333, 0.0592], ["C", 0.1667, 1.0, 0.0592], ["C", 0.3333, 0.3333, 0.0592], ["C", 0.5, 0.6667, 0.0592], ["C", 0.5, 0.1667, 0.0592], ["C", 0.6667, 0.5, 0.0592], ["C", 0.8333, 0.8333, 0.0592], ["C", 0.6667, 1.0, 0.0592], ["C", 0.8333, 0.3333, 0.0592], ["C", 0.0, 0.6667, 0.0592], ["C", 0.0, 0.1667, 0.0592], ["Si", 0.1667, 0.5, 0.0948], ["Si", 0.3333, 0.8333, 0.0948], ["Si", 0.1667, 1.0, 0.0948], ["Si", 0.3333, 0.3333, 0.0948], ["Si", 0.5, 0.6667, 0.0948], ["Si", 0.5, 0.1667, 0.0948], ["Si", 0.6667, 0.5, 0.0948], ["Si", 0.8333, 0.8333, 0.0948], ["Si", 0.6667, 1.0, 0.0948], ["Si", 0.8333, 0.3333, 0.0948], ["Si", 0.0, 0.6667, 0.0948], ["Si", 0.0, 0.1667, 0.0948], ["C", 0.1667, 0.6667, 0.1067], ["C", 0.3333, 0.0, 0.1067], ["C", 0.1667, 0.1667, 0.1067], ["C", 0.3333, 0.5, 0.1067], ["C", 0.5, 0.8333, 0.1067], ["C", 0.5, 0.3333, 0.1067], ["C", 0.6667, 0.6667, 0.1067], ["C", 0.8333, 0.0, 0.1067], ["C", 0.6667, 0.1667, 0.1067], ["C", 0.8333, 0.5, 0.1067], ["C", 0.0, 0.8333, 0.1067], ["C", 0.0, 0.3333, 0.1067], ["Si", 0.1667, 0.6667, 0.1423], ["Si", 0.3333, 0.0, 0.1423], ["Si", 0.1667, 0.1667, 0.1423], ["Si", 0.3333, 0.5, 0.1423], ["Si", 0.5, 0.8333, 0.1423], ["Si", 0.5, 0.3333, 0.1423], ["Si", 0.6667, 0.6667, 0.1423], ["Si", 0.8333, 0.0, 0.1423], ["Si", 0.6667, 0.1667, 0.1423], ["Si", 0.8333, 0.5, 0.1423], ["Si", 0.0, 0.8333, 0.1423], ["Si", 0.0, 0.3333, 0.1423], ["C", 1.0, 0.5, 0.154], ["C", 0.1667, 0.8333, 0.154], ["C", 0.0, 0.0, 0.154], ["C", 0.1667, 0.3333, 0.154], ["C", 0.3333, 0.6667, 0.154], ["C", 0.3333, 0.1667, 0.154], ["C", 0.5, 0.5, 0.154], ["C", 0.6667, 0.8333, 0.154], ["C", 0.5, 1.0, 0.154], ["C", 0.6667, 0.3333, 0.154], ["C", 0.8333, 0.6667, 0.154], ["C", 0.8333, 0.1667, 0.154], ["Si", 1.0, 0.5, 0.1897], ["Si", 0.1667, 0.8333, 0.1897], ["Si", 0.0, 0.0, 0.1897], ["Si", 0.1667, 0.3333, 0.1897], ["Si", 0.3333, 0.6667, 0.1897], ["Si", 0.3333, 0.1667, 0.1897], ["Si", 0.5, 0.5, 0.1897], ["Si", 0.6667, 0.8333, 0.1897], ["Si", 0.5, 1.0, 0.1897], ["Si", 0.6667, 0.3333, 0.1897], ["Si", 0.8333, 0.6667, 0.1897], ["Si", 0.8333, 0.1667, 0.1897], ["C", 0.1667, 0.6667, 0.2016], ["C", 0.3333, 0.0, 0.2016], ["C", 0.1667, 0.1667, 0.2016], ["C", 0.3333, 0.5, 0.2016], ["C", 0.5, 0.8333, 0.2016], ["C", 0.5, 0.3333, 0.2016], ["C", 0.6667, 0.6667, 0.2016], ["C", 0.8333, 0.0, 0.2016], ["C", 0.6667, 0.1667, 0.2016], ["C", 0.8333, 0.5, 0.2016], ["C", 0.0, 0.8333, 0.2016], ["C", 0.0, 0.3333, 0.2016], ["H", 0.1667, 0.6667, 0.2217], ["H", 0.3333, 0.0, 0.2217], ["H", 0.1667, 0.1667, 0.2217], ["H", 0.3333, 0.5, 0.2217], ["H", 0.5, 0.8333, 0.2217], ["H", 0.5, 0.3333, 0.2217], ["H", 0.6667, 0.6667, 0.2217], ["H", 0.8333, 0.0, 0.2217], ["H", 0.6667, 0.1667, 0.2217], ["H", 0.8333, 0.5, 0.2217], ["H", 0.0, 0.8333, 0.2217], ["H", 0.0, 0.3333, 0.2217], ["Ba", 0.8321, 0.289, 0.7568], ["O", 0.1746, 0.8426, 0.9672], ["Ba", 0.3055, 0.8551, 0.6997], ["O", 0.0957, 0.2384, 0.9166], ["O", 0.0056, 0.513, 0.548], ["O", 0.0277, 0.161, 0.8564], ["Ba", 0.5542, 0.6993, 0.8334], ["O", 0.5323, 0.8712, 0.718], ["O", 0.2818, 0.7975, 0.7716], ["O", 0.1864, 0.9971, 0.7204], ["O", 0.8369, 0.7437, 0.721], ["O", 0.6294, 0.4862, 0.6675], ["O", 0.6407, 0.698, 0.7941], ["O", 0.9483, 0.4394, 0.9698], ["O", 0.5048, 0.3251, 0.7981], ["Ba", 0.5478, 0.5614, 0.5666], ["Ba", 0.7935, 0.7154, 0.6391], ["O", 0.7075, 0.115, 0.6122], ["O", 0.3335, 0.6247, 0.6656], ["O", 0.6369, 0.3151, 0.5472], ["Ba", 0.9676, 0.1644, 0.6372], ["O", 0.4916, 0.5025, 0.9675], ["O", 0.9705, 0.1227, 0.7153], ["O", 0.8831, 0.524, 0.7789], ["O", 0.8868, 0.5566, 0.6133], ["Ba", 0.5378, 0.8327, 0.7648], ["O", 0.2143, 0.2346, 0.6635], ["Ba", 0.2095, 0.055, 0.934], ["O", 0.3908, 0.4318, 0.725], ["O", 0.1596, 0.341, 0.6037], ["Ba", 0.1417, 0.555, 0.8005], ["O", 0.4716, 0.056, 0.6669], ["Ba", 0.0438, 0.8075, 0.7628], ["O", 0.9412, 0.4057, 0.8359], ["O", 0.8259, 0.6318, 0.9687], ["O", 0.2043, 0.8449, 0.5479], ["Ba", 0.8266, 0.5228, 0.6988], ["Ba", 0.869, 0.1567, 0.819], ["Ba", 0.791, 0.9723, 0.5807], ["O", 0.8151, 0.9178, 0.6703], ["O", 0.034, 0.01, 0.6042], ["Ba", 0.7532, 0.4599, 0.8184], ["O", 0.0116, 0.0127, 0.5496], ["O", 0.1725, 0.051, 0.7849], ["O", 0.6563, 0.8152, 0.5463], ["O", 0.2765, 0.8251, 0.6103], ["O", 0.1574, 0.3298, 0.969], ["O", 0.6487, 0.3137, 0.7284], ["Ba", 0.1362, 0.4309, 0.8702], ["O", 0.6632, 0.0874, 0.7842], ["O", 0.8128, 0.1588, 0.548], ["Ba", 0.6111, 0.5071, 0.7601], ["O", 0.9993, 0.9002, 0.9045], ["Ba", 0.4313, 0.0491, 0.5742], ["Ba", 0.4216, 0.2413, 0.6993], ["O", 0.3269, 0.1724, 0.5478], ["Ba", 0.5583, 0.6676, 0.6976], ["Ba", 0.007, 0.7797, 0.579], ["O", 0.0585, 0.3, 0.7861], ["Ba", 0.7937, 0.7719, 0.9349], ["Ba", 0.4994, 0.8484, 0.9352], ["Ba", 0.0856, 0.6092, 0.6446], ["Ba", 0.8952, 0.164, 0.9502], ["Ba", 0.4247, 0.0909, 0.7721], ["O", 0.7665, 0.9897, 0.9122], ["Ba", 0.4983, 0.8583, 0.6341], ["O", 0.3108, 0.518, 0.8339], ["O", 0.294, 0.5883, 0.9151], ["Ba", 0.1567, 0.3785, 0.6933], ["O", 0.5334, 0.0408, 0.9681], ["O", 0.6754, 0.8541, 0.9681], ["Lu", 0.1844, 0.1901, 0.5786], ["O", 0.9157, 0.3582, 0.6693], ["O", 0.19, 0.344, 0.5486], ["O", 0.3649, 0.6658, 0.5462], ["Ba", 0.2027, 0.5756, 0.5802], ["Ba", 0.6639, 0.2863, 0.6411], ["Ba", 0.1555, 0.205, 0.7508], ["Lu", 0.9776, 0.9257, 0.6992], ["Ba", 0.7362, 0.0824, 0.6951], ["Ba", 0.1063, 0.6293, 0.9402], ["Ba", 0.2513, 0.2456, 0.818], ["O", 0.3532, 0.1873, 0.9703], ["O", 0.8054, 0.6487, 0.5478], ["O", 0.3229, 0.6594, 0.9676], ["Ba", 0.8167, 0.3495, 0.5791], ["Lu", 0.3021, 0.4239, 0.9365], ["O", 0.4256, 0.3392, 0.9207], ["Ba", 0.5931, 0.3473, 0.9498], ["O", 0.9928, 0.9994, 0.9676], ["O", 0.0386, 0.7928, 0.6718], ["Ba", 0.2267, 0.0178, 0.6381], ["O", 0.588, 0.6913, 0.6073], ["Ba", 0.3848, 0.4357, 0.633], ["O", 0.3713, 0.2173, 0.6018], ["Lu", 0.9637, 0.0637, 0.8921]]}, "definitions": "The barrier for holes is the channel's valence edge less the insulator's, and that for electrons is the insulator's conduction edge less the channel's. By our own rule, the glass's valence edge passes over one filled level for every 20 anions, which in oxides usually puts it 0.2 to 0.7 eV under the highest, and with nitrogen can put it further. Its conduction edge passes over up to as many empty levels that are spread over fewer than ten atoms.", "run_times": ["r²SCAN and HSE06 on the channel's crystal (8 atoms): 8 s on 16 vCPUs (Intel Xeon).", "melt, quench and vibrations of the glass with PET-MAD, 6 runs (90 atoms): 1,309 to 1,604 s each on 4 vCPUs (AMD EPYC).", "r²SCAN relaxation of the glass in the DFT code, 6 runs (90 atoms): 301 to 1,963 s each on 16 vCPUs (AMD EPYC, Intel Xeon).", "levels of the glass in the DFT code, once with HSE06 and twice with dielectric-dependent PBE0, 6 runs (90 atoms): 269 to 871 s each on 16 vCPUs (AMD EPYC, Intel Xeon).", "melt and quench of the insulator on the channel with PET-MAD, 10 runs (264 atoms): 1,181 to 5,324 s each on 16 vCPUs (AMD EPYC).", "r²SCAN relaxation of the stack in the DFT code, 10 runs (360 atoms): 387 to 1,243 s each on 16 vCPUs (AMD EPYC, Intel Xeon)."]}